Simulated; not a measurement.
{"material": "amorphous As₃₉Ge₁₈Te₂₈Se₁₅", "family": "selector and phase-change alloys", "design": {"base": "As", "second": "Ge", "second_percent": 18, "third": "Te", "third_percent": 28, "fourth": "Se", "fourth_percent": 15}, "nominal_atomic_percent": {"As": 39.0, "Ge": 18.0, "Se": 15.0, "Te": 28.0}, "method": "One cell of this glass, which learned potentials quenched from the melt and DFT then relaxed. One cell's values scatter about the glass's. The melts were cooled under a load, which was chosen to bring six trial glasses near their measured densities. So fast a quench leaves more disorder than a real glass has, and the composition may really crystallise or unmix. VASP then calculated the cells in r²SCAN+rVV10 at one k-point, without spin. A cell counts as relaxed if no force is over 0.15 eV/Å. A learned potential proposes how the ions follow a strain or a field, and directions in which it slides are pinned. That can leave one cell's modulus a fifth too high. The moduli are Voigt's averages, an upper bound. Neighbours are counted within 0.4 Å of the sum of their covalent radii but not across four-membered rings, and their means are over the atoms. The mean bond length averages each kind of bond's median. The formation energy is from the elements' crystals and molecules, whose runs had their own cutoff and k-meshes, with no correction. The electrons' responses are plain r²SCAN's. The spectrum is of independent electrons on a finer mesh, with the empty bands raised by HSE06's shift. Tauc's line is fitted where α is 100,000 to 400,000 per cm. The index is at 1550 nm, from that spectrum alone. The index leaves out the defects' absorption, below the Tauc gap or under 0.25 eV in r²SCAN. A nearly gapless cell's index can be a fifth from the others'.", "check_against_measurements": {"summary": "Against measurements on chalcogenide films and glasses, this method's mean error, and its root-mean-square error in a change, were: density 3% low and 4% (32 cases, and 1 with no value); Young's modulus 14% low and 20% (32 cases); index 7% high and 11% (18 cases); dielectric constant κ 4% high and 24% (8 cases, and 2 with no value); Tauc gap 22% low and 29% (27 cases). Over amorphous materials of all sorts, they were 1% high and 2% for 50 bond lengths, and 1% high and 13% for 53 coordination numbers. Between like materials the Tauc gap did no better than predicting no change. There were too few cases to judge dielectric constant κ. No formation energy or thermal conductivity was compared.", "properties": {"density": {"bar": "met", "least_change_taken_as_resolved": "10%"}, "Young's modulus": {"bar": "missed, with an error in a change of 20%, against a bar of 13% and 44% for predicting no change", "least_change_taken_as_resolved": "22%"}, "refractive index": {"bar": "missed, with an error in a change of 11%, against a bar of 3.5% and 22% for predicting no change", "least_change_taken_as_resolved": "13%"}, "mean bond length": {"bar": "missed, with an error in a change of 2.7% among films, against a bar of 2% and 22% for predicting no change", "least_change_taken_as_resolved": "4%"}, "mean coordination number": {"bar": "missed, with an error in a change of 13% (15% among films), against a bar of 10% and 69% for predicting no change", "least_change_taken_as_resolved": "17%"}}, "failed": {"Tauc gap, between like materials": "an error in a change of 29%, against a bar of 9% and 24% for predicting no change"}}, "atoms_in_the_cell": {"As": 38, "Ge": 18, "Se": 15, "Te": 28}, "density_g_per_cm3": 5.085, "youngs_modulus_gpa": 25.959, "mean_coordination": 2.768, "mean_bond_length_angstrom": 2.538, "formation_energy_ev_per_atom": 0.022, "static_dielectric_constant": 17.615, "refractive_index": 3.802, "tauc_gap_ev": 0.823, "bulk_modulus_gpa": 20.391, "shear_modulus_gpa": 10.079, "electronic_dielectric_constant": 12.396, "hse06_gap_between_levels_at_gamma_ev": 1.038, "failures": [], "structure_from_the_learned_potential": {"cubic_cell_side_angstrom": 14.268, "positions_angstrom": {"As": [[13.37, 0.094, 4.773], [4.8, 1.779, 8.812], [9.135, 5.609, 4.026], [9.506, 11.078, 7.973], [1.065, 12.759, 0.313], [2.241, 7.008, 3.758], [5.59, 13.747, 8.49], [9.007, 13.405, 8.559], [1.33, 7.69, 11.123], [2.765, 4.163, 6.906], [8.256, 4.049, 13.013], [5.145, 4.476, 3.759], [5.283, 1.305, 13.212], [0.43, 9.929, 11.522], [9.152, 7.508, 2.397], [6.762, 3.273, 8.77], [5.888, 9.748, 12.768], [9.778, 10.78, 13.317], [5.849, 6.113, 5.481], [7.474, 6.434, 12.782], [10.921, 0.119, 5.304], [7.262, 13.723, 10.345], [7.919, 1.852, 10.429], [4.35, 2.573, 0.913], [6.455, 11.215, 6.858], [3.727, 10.463, 9.893], [9.76, 5.867, 10.066], [10.332, 12.827, 11.968], [5.107, 12.031, 4.972], [10.783, 6.075, 1.203], [9.712, 7.251, 12.155], [7.385, 13.537, 6.703], [9.123, 9.512, 11.282], [7.682, 9.605, 5.389], [11.524, 5.233, 3.444], [12.736, 12.684, 12.551], [3.787, 1.925, 6.596], [6.279, 3.103, 11.868]], "Ge": [[12.583, 7.328, 4.376], [5.727, 2.549, 5.187], [11.478, 1.63, 13.79], [2.329, 12.417, 2.39], [1.947, 7.069, 13.436], [13.938, 12.843, 6.636], [4.239, 7.913, 4.918], [13.059, 5.316, 7.982], [2.788, 4.721, 4.488], [9.823, 6.349, 6.323], [11.052, 0.613, 8.02], [4.506, 0.596, 2.394], [12.752, 7.517, 0.753], [10.746, 11.936, 5.91], [7.439, 6.39, 1.001], [3.003, 11.08, 5.737], [3.022, 1.701, 12.246], [1.804, 10.742, 13.387]], "Se": [[3.489, 9.04, 6.9], [9.51, 0.315, 13.486], [3.652, 8.196, 10.653], [4.568, 5.611, 7.485], [1.92, 12.476, 7.325], [1.806, 10.508, 3.745], [2.308, 8.971, 0.573], [11.127, 4.402, 6.752], [11.292, 8.195, 6.196], [12.894, 10.911, 5.727], [11.974, 6.611, 9.725], [13.322, 0.714, 12.572], [13.962, 4.009, 11.889], [4.547, 12.63, 1.437], [6.482, 0.841, 3.698]], "Te": [[9.33, 11.019, 3.91], [11.616, 1.967, 2.104], [2.126, 14.023, 10.837], [7.696, 3.778, 1.296], [2.851, 4.031, 11.014], [11.532, 4.083, 12.78], [1.851, 2.007, 0.286], [2.419, 0.207, 3.93], [0.538, 7.289, 5.735], [7.971, 2.823, 6.488], [12.624, 8.743, 12.672], [14.067, 2.359, 5.863], [6.373, 10.139, 10.155], [13.011, 13.383, 8.988], [11.219, 10.353, 9.838], [5.065, 7.202, 1.434], [8.234, 7.147, 8.24], [3.979, 11.792, 12.223], [12.886, 9.24, 2.631], [0.597, 3.634, 3.505], [0.296, 5.625, 0.571], [7.353, 11.503, 14.021], [10.84, 2.364, 10.003], [4.048, 5.516, 13.293], [10.045, 14.002, 2.713], [13.595, 2.988, 9.506], [12.864, 12.176, 0.865], [5.676, 9.795, 3.579]]}}, "structure_relaxed_by_dft": {"cubic_cell_side_angstrom": 14.277, "positions_angstrom": {"As": [[13.315, 0.032, 4.771], [4.82, 1.857, 8.778], [9.173, 5.539, 4.047], [9.425, 11.074, 7.995], [1.035, 12.817, 0.254], [2.209, 7.118, 3.752], [5.528, 13.804, 8.379], [8.953, 13.384, 8.646], [1.28, 7.666, 11.14], [2.766, 4.271, 6.879], [8.326, 4.09, 13.09], [5.205, 4.58, 3.768], [5.35, 1.359, 13.242], [0.412, 9.914, 11.528], [9.212, 7.461, 2.444], [6.828, 3.305, 8.75], [5.856, 9.663, 12.763], [9.793, 10.744, 13.338], [5.868, 6.218, 5.518], [7.488, 6.464, 12.868], [10.857, 0.072, 5.327], [7.1, 13.701, 10.326], [7.93, 1.786, 10.361], [4.359, 2.674, 0.865], [6.465, 11.259, 6.86], [3.696, 10.465, 9.894], [9.76, 5.86, 10.149], [10.286, 12.789, 11.942], [5.072, 12.132, 4.988], [10.845, 5.994, 1.27], [9.746, 7.294, 12.207], [7.429, 13.602, 6.694], [9.112, 9.491, 11.284], [7.67, 9.621, 5.391], [11.586, 5.154, 3.555], [12.697, 12.614, 12.475], [3.75, 1.994, 6.59], [6.439, 3.096, 11.855]], "Ge": [[12.557, 7.329, 4.449], [5.713, 2.608, 5.18], [11.52, 1.57, 13.749], [2.316, 12.49, 2.336], [1.942, 7.057, 13.471], [13.901, 12.867, 6.69], [4.208, 7.973, 4.922], [13.104, 5.379, 7.971], [2.802, 4.81, 4.452], [9.787, 6.303, 6.344], [11.033, 0.541, 8.093], [4.542, 0.665, 2.341], [12.761, 7.495, 0.834], [10.735, 11.889, 5.95], [7.452, 6.375, 1.077], [2.968, 11.134, 5.707], [3.102, 1.735, 12.18], [1.787, 10.745, 13.39]], "Se": [[3.485, 9.118, 6.907], [9.507, 0.328, 13.392], [3.615, 8.165, 10.6], [4.675, 5.579, 7.528], [1.905, 12.573, 7.282], [1.744, 10.596, 3.711], [2.353, 8.984, 0.56], [11.202, 4.414, 6.695], [11.192, 8.198, 6.219], [12.884, 10.836, 5.988], [11.964, 6.593, 9.759], [13.322, 0.631, 12.468], [13.952, 3.987, 11.855], [4.531, 12.701, 1.363], [6.512, 0.905, 3.673]], "Te": [[9.377, 11.003, 3.884], [11.673, 1.852, 2.051], [2.323, 14.059, 10.726], [7.644, 3.729, 1.319], [2.941, 4.107, 10.942], [11.597, 4.054, 12.819], [1.882, 2.016, 0.189], [2.463, 0.243, 3.905], [0.528, 7.295, 5.8], [7.983, 2.815, 6.461], [12.638, 8.587, 12.69], [14.068, 2.288, 5.874], [6.38, 10.112, 10.169], [13.125, 13.503, 9.065], [11.164, 10.315, 9.826], [5.092, 7.192, 1.575], [8.188, 7.098, 8.262], [4.02, 11.743, 12.235], [12.822, 9.254, 2.705], [0.605, 3.614, 3.553], [0.379, 5.659, 0.734], [7.363, 11.372, 14.118], [10.789, 2.409, 9.968], [4.055, 5.506, 13.19], [10.032, 13.912, 2.728], [13.575, 3.002, 9.475], [12.861, 12.161, 0.814], [5.649, 9.901, 3.587]]}}, "run_times": ["melt and quench on a learned NEP in LAMMPS, and an anneal on PET-MAD-S 1.6, 6 runs (99 to 101 atoms): 1,169 to 1,225 s each on 4 vCPUs (AMD EPYC).", "r²SCAN+rVV10 relaxation in VASP, 6 runs (99 to 101 atoms): 282 to 986 s each on 16 vCPUs (AMD EPYC, Intel Xeon).", "r²SCAN response to a field in VASP, with no result: 6,230 s on 16 vCPUs (AMD EPYC).", "r²SCAN+rVV10 elastic constants in VASP, 6 runs (99 to 101 atoms): 596 to 1,082 s each on 16 vCPUs (AMD EPYC, Intel Xeon).", "HSE06 levels in VASP, 4 runs (99 to 101 atoms): 172 to 251 s each on 16 vCPUs (AMD EPYC, Intel Xeon).", "r²SCAN optical spectrum in VASP, 4 runs (99 to 101 atoms): 416 to 1,192 s each on 16 vCPUs (AMD EPYC, Intel Xeon).", "r²SCAN response to a field in VASP, 3 runs (99 to 101 atoms): 2,056 to 2,233 s each on 16 vCPUs (AMD EPYC).", "r²SCAN+rVV10 force constants in VASP, 3 runs (99 to 101 atoms): 329 to 714 s each on 16 vCPUs (AMD EPYC, Intel Xeon)."]}